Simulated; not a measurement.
{"formula": "Ti2RuZn", "space_group": "P4/mmm", "property": "plasma frequency and Fermi velocity", "method": {"name": "r²SCAN", "program": "The DFT code and BoltzTraP2 26.3.1", "known_error": "In our tests on 28 metals, its plasma frequencies missed the measured ones by 13% in the median and were mostly too high, most of all in the magnets Fe and FeSn, at 1.7 and 2.6 times the measured."}, "notes": ["BoltzTraP2 interpolated the bands from 312 irreducible k-points. The sums over the Fermi surface are at 300 K, without spin–orbit coupling. The plasma frequency is Drude's, unscreened. All electrons are taken to have one mean free path λ, which isn't calculated. Correlations that make electrons heavier are left out."], "structure": {"cell": {"a": 3.086, "c": 6.224}, "sites": [["Ti", "2g", 0, 0, 0.242], ["Ru", "1c", 0.5, 0.5, 0], ["Zn", "1d", 0.5, 0.5, 0.5]], "relaxed_in": "r²SCAN", "starting_structure": "a calculated one from the Alexandria database"}, "values": {"plasma_frequency_eV": 2.86, "rms_fermi_velocity_1e5_m_per_s": 3.79, "resistivity_times_mean_free_path_1e-16_ohm_m2": 23.7, "lowest_plasma_frequency_eV": 2.72, "highest_plasma_frequency_eV": 3.12, "resistivity_times_mean_free_path_along_best_axis_1e-16_ohm_m2": 19.6, "resistivity_times_mean_free_path_along_worst_axis_1e-16_ohm_m2": 26.5}, "ground_state": {"method": "r²SCAN", "program": "dft", "energy_above_hull_meV_per_atom": 38, "magnetic_order": "none"}, "notes_on_the_results": {"notes": ["The plasma frequency is 2.72 eV in the ab plane and 3.12 along c, with a root mean square of 2.86. On their own k-mesh, these sums have 0.32 states per eV and atom at the Fermi level.", "The resistivity times λ is 26.5 × 10⁻¹⁶ Ω m² in the ab plane and 19.6 along c, with a harmonic mean of 23.7."]}, "run_times": {"this_property": ["r²SCAN single point with band energies, 3 runs (4 atoms, 810 k-points): from 8 s (bands at 126 k-points) to 14 s (bands at 320 k-points) on 4 vCPUs (AMD EPYC), summing to 33 s.", "BoltzTraP2, band interpolation and Boltzmann transport, 2 runs (4 atoms, 3 bands): 4 s (126 irreducible k-points) and 4 s (312 irreducible k-points) on 4 vCPUs (AMD EPYC).", "Together these used 2.7 vCPU-minutes."]}}